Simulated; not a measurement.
{"formula": "Cd2FePuO6", "space_group": "R-3", "property": "Mössbauer parameters", "of": {"nucleus": "57Fe"}, "method": {"name": "r²SCAN", "program": "dft"}, "notes": ["The parameters are for atoms at rest. Velocities are for the γ ray of 14.41 keV. They are calculated without the U, on the structure and in the magnetic order that r²SCAN+U gave. The splitting has the sign of eQVzz, for the excited level's tabulated quadrupole moment Q of +160 mb (Stone, IAEA, INDC(NDS)-0833, 2021).", "The isomer shift is against α-iron, at room temperature, from the density at the nucleus by a straight line that is fitted to the measured shifts of 37 sites. It puts iron(III) oxides about 0.1 mm/s too high, and high-spin iron(II) salts as much too low. A negative field opposes the moment. The field isn't given as a value for a crystal with a gap, or with O, S, F, Cl or Br, since in high-spin iron(III) salts the functional gives only about 55% of the measured one, and in high-spin iron(II) salts the orbital and dipolar parts, which are left out, can cancel most of it.", "Spin–orbit coupling is left out, which can move the gradients at and beside Pu. In our tests it moved some heavy elements' by next to nothing, and Bi's in Bi₂Se₃ by over half.", "The gradients are those of the magnetic state, whose order, uneven filling of the orbitals or slight distortion can give a site a gradient or an asymmetry that the structure's symmetry forbids.", "The remaining notes are on the crystal's structure and ground state.", "In our tests on oxides, the gap in r²SCAN with a U missed measured ones by 0.5 eV on average, and was about as often too wide as too narrow.", "r²SCAN+U can choose the wrong magnetic order, or give one to a crystal that really has none."], "caution": "The crystal's structure or ground state is in some doubt; see the notes after the results.", "values": {"sites": {"Fe": {"isomer_shift_mm_per_s": 0.44, "quadrupole_splitting_mm_per_s": 0.07, "Vzz_1e21_V_per_m2": 0.38, "asymmetry": 0.62, "Vzz_axis": "along c", "contact_hyperfine_field_T": null, "spin_moment_in_atomic_sphere_μB": 3.89}}}, "structure": {"cell": {"a": 5.533, "c": 14.455}, "sites": [["Cd", "6c", 0, 0, 0.2711], ["Fe", "3a", 0, 0, 0], ["Pu", "3b", 0, 0, 0.5], ["O", "18f", 0.0036, 0.3953, 0.7443]], "relaxed_in": "r²SCAN+U (U = 2.5 eV on Fe and 1 eV on Pu)", "starting_structure": "a calculated one from the Alexandria database"}, "ground_state": {"method": "r²SCAN+U", "program": "dft", "energy_above_hull_meV_per_atom": 78, "magnetic_order": "ferromagnetic"}, "notes_on_the_results": {"notes": ["At Fe the calculation gives a contact hyperfine field of −26.8 T.", "By Löwdin's projections, Fe's d orbitals hold 5.80 electrons, and dxy + dx²−y² − (dxz + dyz)/2 − dz² is −0.01, with z along the axis of Vzz. These counts move charge from anions to cations, so they compare only between sites with like neighbours, and to about 0.03 electron. A positive imbalance makes Vzz more positive, but uneven p orbitals, which aren't counted, often outweigh it.", "The remaining notes are on the crystal's structure and ground state.", "The ground state's moments on plutonium are the spins alone, without the orbital moments that spin–orbit coupling brings. The real moments on plutonium, and their order, may be quite different, or they may vanish.", "The electrons with a U may settle in several states, and this is the lowest that a search found in this cell."]}, "run_times": {"this_property": ["r²SCAN single point (10 atoms, 4×4×4 k-mesh, spin-polarised): 5.2 min on 4 vCPUs (Intel Xeon).", "r²SCAN single point, 2 runs (10 atoms, 7×7×7 k-mesh, spin-polarised): 5.7 to 6.9 min each on 16 vCPUs (Intel Xeon).", "r²SCAN single point with electric field gradients (10 atoms, 7×7×7 k-mesh, spin-polarised): 4.8 min on 16 vCPUs (Intel Xeon).", "Together these used 5.0 vCPU-hours."]}}